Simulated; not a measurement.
{"formula": "SrMn2As2", "space_group": "I4/mmm", "property": "altermagnetism and spin splitting", "method": {"name": "r²SCAN", "program": "dft", "known_error": "Its classing of a given order agreed with a second analysis for all 137 antiferromagnets in our tests, so it is as sure as the calculated order and structure."}, "notes": ["In the calculated order, spins are opposed in all of the Mn–Mn pairs at 2.89 Å and in none at 4.08 Å. The real crystal's pattern can be another.", "The remaining notes are on the crystal's structure and ground state.", "r²SCAN can choose the wrong magnetic order, or give one to a crystal that really has none."], "caution": "The crystal's structure or ground state is in some doubt; see the notes after the results.", "structure": {"cell": {"a": 4.085, "c": 13.083}, "sites": [["Sr", "2a", 0, 0, 0], ["Mn", "4d", 0, 0.5, 0.25], ["As", "4e", 0, 0, 0.3651]], "relaxed_in": "r²SCAN", "starting_structure": "a calculated one from the Open Quantum Materials Database"}, "values": {"is_altermagnet": false, "largest_spin_moment_within_a_sphere_μB": 3.88}, "measured": ["Measured on SrMn2As2 (trigonal CaAl2Si2-type, P-3m1): ordered moment 3.6 μB (for Mn, neutron diffraction)."], "ground_state": {"method": "r²SCAN", "program": "dft", "energy_above_hull_meV_per_atom": 0, "magnetic_order": "antiferromagnetic"}, "notes_on_the_results": {"notes": ["It isn't an altermagnet, since an inversion takes one spin's atoms to the other's, which makes the two spins' bands the same at every k-point. None of the orders that were searched is one.", "The remaining notes are on the crystal's structure and ground state.", "Without a U, the gap in r²SCAN of a compound with moments on an open d shell can be several times too narrow."]}}